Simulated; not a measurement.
{"film": "MoSi2", "face": "tetragonal MoSi₂(112)", "precursor": "MoO2Br2", "co_reactants": ["Si2H6"], "about": "A calculated cycle of thermal atomic layer deposition (ALD), in growth on one face of the film itself, so it says nothing of nucleation on another material. Its values are calculated, and use a measurement only where they say so. The precursor and the process may never have been tried, and volatility wasn't calculated. * marks an adsorbed species, (g) a gas and (s) a solid. Formulas show which atoms are joined, and no multiple bonds.", "caveat": "In rev-vdW-DF2's tests of this slab with Cl, CO and an adatom, a finer k-mesh than the energies' moved an energy of adsorption by up to 0.02 eV (1.8%), a wider cell (where the site was the same) by 0.03 eV (2.3%), and more held layers by 0.09 eV (7.4%), where the percentages are of those energies' mean size. Its outer atoms shift off their symmetric places, in patterns that lie within 0.02 eV a cell of one another. The film is taken to be this form of the crystal, though it may grow in another, or be amorphous.", "series": ["Thermal ALD on tetragonal MoSi₂(112) with Si2H6, in which the metal's precursor changes", "Thermal ALD on tetragonal MoSi₂(112) from MoO2Br2, in which the co-reactant changes", "Thermal ALD from MoO2Br2 and Si2H6, in which the film or its face changes"], "conditions": "MoO2Br2 at 10 Pa for 2 s, then Si2H6 at 100 Pa for 10 s, each followed by 5 s in vacuum.", "method": {"slab": "The slab was cut from the crystal at rev-vdW-DF2's lattice (a = 3.215, c = 7.867 Å), and is 8.3 Å thick, with its lowest 57% of atoms held and Si outermost. In rev-vdW-DF2 it had the lowest surface energy of 19 endings of 9 low-index faces that aren't polar, each in its smallest cell, at chemical potentials midway between those of the film's equilibria with its two neighbouring solids.", "dft": "Plane-wave PAW DFT in our DFT code. Each adsorbed fragment and each step was calculated alone on a slab about 11 to 14 Å wide. Learned potentials proposed poses and paths, and rev-vdW-DF2 gave the structures and the adsorbates' harmonic vibrations. r²SCAN+rVV10, optB88-vdW and RPBE are single points on those. optB88-vdW is close kin to rev-vdW-DF2, so their agreement shows little. RPBE has no dispersion, and can leave a molecule unbound on those structures, which acts as a false barrier to its landing, so its kinetics means little for bulky precursors.", "network": "The steps were listed by rule: the loss of each ligand, the scissions of small fragments, chosen transfers of H and of ligands, and the ways to volatile products. A step outside that list may be faster. A metal complex or silane that any of our cycles doses is taken only in the pose in which it lands, even where a step makes it on the face. Some have a form that is lower by 0.2 to about 2 eV, so such a step can be far too slow.", "rates": "Harmonic transition-state theory, on the adsorbates' own modes less a saddle's lowest, with those under 50 cm⁻¹ raised to that, and ideal gases with their full entropy. There's no tunnelling, and equivalent paths count once. Diffusion and a molecule's landing in its adsorbed state are assumed to have no barrier. An atom joins or leaves a solid, with no barrier, as a bare adatom. On a flat face a lone one usually lies well above the solid, so the last ligand may leave more easily at a real step or island. A metal atom can also do so with one of the face's O, as at a kink, and in a further run with one halogen. Either can give etching, which may or may not be real. Where DFT's layers of a compound film's own elements, or of Al or Zn, gather into islands, atoms also pass straight between those and the solids, which can speed etching as well as growth, though a step's values are a lone adatom's. Other atoms first have to leave theirs.", "simulation": "Our own mean-field rate equations, with 15 sites a nm² and nothing fitted to measurements, ran from the clean face for up to 100 cycles. Residues can go on building up for thousands, so even a growth that isn't marked as still changing may later fall, or stop. By-products never return, one with a metal, Si or B but no C or H leaves no faster than its vapour pressure in that functional allows (where it isn't also a reactant, and the calculated solids and 100 Pa of O2 can make it up; RPBE's is often many powers of ten above the others', and can give false etching), and the face keeps its structure. In a cycle, residues stay on top and block the face, and a solid that their chemical potentials favour is only noted. The precursor was also run by itself, on the steps that all its cycles on this face share, and once more with its metal's carbides, nitrides, oxides and phosphides free to grow and one atomic layer of the film within reach. Any carbon of its own can also become graphite, with no barrier, in a third such run, and in no other. In those three its own O, and its N except on a nitride, are crowded as its other fragments are. No other solid has a surface of its own, so the model can miss the growth of an oxide that ends a real window. The cycles ended sooner only where they repeated exactly, or were very slow to integrate. Any others are marked as still changing if their deposit varied by over 5% plus 0.005 atoms a nm² in the last 30, unless they swing. A swing's mean can depend on the time steps. The metal and each calculated compound of the film's two elements can grow, with no barrier to nucleation or to mixing, though a bare metal atom reaches a compound only through its pure solid, and one atomic layer of the earlier film can react in each cycle, or in the whole of a reactant's run by itself. Many windows rest on that depth. Si or B that nothing takes up stays adsorbed, so its dose limits itself by assumption. Bare foreign adatoms that are under 1e-20 a site name no solid, unless the face also holds islands of them, or bare carbon chains.", "crowding": "A fragment's binding weakens as in DFT's layers of it, or of one with the same two or more atoms other than H, and steeply beyond the densest, which a small cell can make too sharp for a large ligand. Any other, and NH3, is raised by the layer's spreading pressure times its van der Waals footprint, and if it's volatile by at most its binding. Any attraction in DFT's layers is left out, unless single atoms gather into islands. A gas with a calculated vapour pressure counts as volatile above 1e-4 Pa, a sharp switch that can itself start or stop the growth. Only this cycle's own layers lend their curves, so another cycle on this face may crowd the same fragment differently. A molecule that may lie on top of the layer takes almost no room, so one that evaporates slowly can pile up past a layer. A metal complex's saddle is raised as its reactants are, and any other by the mean of its two sides. There are no hydrogen bonds between unlike species, so NH3 and H2O are hindered too much. In 5678 of our rev-vdW-DF2 calculations of a fragment or a saddle in a layer of another, made after this rule was chosen, the mean rise was 0.52 eV, and 0.80 eV by this rule, whose mean error was 0.50 eV (77% of the rises' mean size). 40% of those layers were of O, CO, Cl or F, and 75% on pure metals. A full layer can jam, since a step's products need their whole size in it, which can give a false lack of growth. Growth can be very sensitive to those sizes: making one residue 7% smaller cut one cycle's a hundredfold, and giving fragments that differ only in H their own sizes, in place of one, moved some onsets by over 200 K, in several functionals alike. The model also assumes that H crowds only H, that bare metal atoms crowd only each other, that a co-reactant's own O, N, halogen, Si, B, Al or Zn species crowd only each other (but for O beside a halide or oxide precursor), and that all the rest crowd each other. In DFT's layers those groups do crowd each other. The assumption stands in for a real layer's defects and for reactions on top of it, so the groups' amounts can add up to more than a real face holds. One further run has a single group."}, "checks_against_measurements": ["This model missed our pass mark against published processes (70% of each outcome right, and temperatures within 50 K, better than guessing their median and 75% in order). So did an earlier version, whose cases guided its changes. It ran at its own doses, on flat faces, and is fitted to no case, but wasn't built blind to any. Growth counted, self-limited or not, at any temperature that the paper tried, unless one foreign solid stayed favoured. The figures are rev-vdW-DF2's. Its new cases are too few for a pass. Of 6 processes that grew the metal, it grew it in 3, but all of those are just old cases with one more dose. In 6 that grew an oxide or a nitride, it grew no metal, but nothing else either. For 7 precursors, its temperatures of decomposition were a mean 219 K from the published ones (42% of the absolute temperature; +162 K with its sign), or 120 K (23%; +40 K) if their carbon can become graphite, against 85 K for guessing their median. Many of the published ones are only upper bounds, and one is disputed. On the old cases, which are no test of the changes, it grew the metal in 19 of the 24 that did (RPBE in 4, and rev-vdW-DF2 in 2 if every adsorbate crowds every other), and wrongly in 3 of the 11 that didn't. It was off by 78 K (16%; +58 K) in 18 lowest reported temperatures of growth, against 47 K for guessing, and by 267 K (50%; +255 K) in 8 of decomposition, or 126 K (24%; +37 K) with graphite, against 86 K. Temperatures outside 50 to 650 °C count as those ends, and without graphite 9 of the 15 precursors didn't decompose below 650 °C. Most of the processes that grew the metal burn the ligands of Ru, Rh or Ir, and none confirms the model's growth from a chloride, or of a silicide or an aluminide.", "Against the tabulated enthalpies of 26 whole reactions of 12 precursors (halides, carbonyls and RuO₄), for each molecule of precursor, the mean absolute error was 1.57 eV (47% of the mean size) in rev-vdW-DF2, 1.59 (47%) in r²SCAN+rVV10, 1.94 (57%) in optB88-vdW and 1.76 (52%) in RPBE. Every one was too far uphill in every method, so the methods' spread doesn't show this error. VASP repeated three of them in all but RPBE, and was a further 0.05 to 0.36 eV uphill (2% to 13% of the error). In rev-vdW-DF2, 93 differences between them of over 0.3 eV (5.1 on average) were 15% off, and 95% had the right sign. So rev-vdW-DF2 missed our pass mark (0.5 eV and 15%). For 3 that burn two precursors' ligands, the mean absolute error was 5.53 eV (8.9% of the mean size) in rev-vdW-DF2, 4.46 (7.1%) in r²SCAN+rVV10, 5.67 (9.1%) in optB88-vdW and 4.88 (7.8%) in RPBE. So rev-vdW-DF2 missed our pass mark (the same).", "Against 15 barriers of small molecules on Ru, Rh, Ir and NiAl, derived from measurements (three are those of functionals that match molecular beams, one of them RPBE), the mean absolute error was 0.41 eV (46% of the mean size) in rev-vdW-DF2, 0.50 (55%) in r²SCAN+rVV10, 0.35 (39%) in optB88-vdW and 0.16 (18%) in RPBE. On average rev-vdW-DF2 put the 7 from the gas 0.56 eV (77%) too low, the 5 splittings on the surface 0.29 eV (31%) too low and the 3 recombinations 0.28 eV (22%) too high. In rev-vdW-DF2, 29 differences between them of over 0.2 eV (0.87 on average) were 58% off, and 86% had the right sign. So rev-vdW-DF2 missed our pass mark (0.2 eV and 25%, with differences under 50% off and 85% right in sign). RPBE met it. Trends between faces are barely tested. No measured case had a halogen, a precursor or a large ligand, or was on Mo or a silicide.", "Against 9 binding energies of H, O and small molecules on Ru, Rh and Ir, derived from measurements, the mean absolute error was 0.33 eV (29% of the mean size) in rev-vdW-DF2, 0.49 (43%) in r²SCAN+rVV10, 0.33 (29%) in optB88-vdW and 0.29 (25%) in RPBE. In rev-vdW-DF2, all of them were too strong. RPBE's error is mostly that of NH₃ and two alkanes, which it binds too weakly or not at all. In rev-vdW-DF2, 7 differences between them of over 0.2 eV (0.61 on average) were 25% off, and 100% had the right sign. So rev-vdW-DF2 missed our pass mark (0.2 eV and 25%, with differences under 50% off and 85% right in sign). Trends between faces are barely tested. No measured case had a halogen, a precursor or a large ligand, or was on Mo or a compound."], "this_network": {"fragments": 47, "steps": {"with a saddle": 69, "with no saddle on their lowest proposed path": 2, "with an estimated top": 3}, "layers": 8}, "how_steps_are_given": "Each functional's list is the reaction energy and the barrier (electronic, in eV), and log10 of the rate constant per second at 200, 300 and 400 °C. All are for the bare face, and count from reactants that lie apart, so crowding changes them. A rate is the constant times each reactant's coverage, and a landing's is for one site at its dose's pressure. The bonds and the prefactor are rev-vdW-DF2's, and the prefactor goes with the electronic barrier at 300 °C. The lists of fastest steps rank only scissions, chosen transfers and desorption, and not additions or most other reverse steps, which may be faster.", "cycle": {"simulation": "rev-vdW-DF2's at 575 °C", "outcome": "self-limited growth, with solid SiO2 favoured", "its last cycle's balance for each Mo atom, to two figures, without traces but with side reactions, which an endless supply of gas can make huge": "1.2 MoO2Br2(g) + 2.6 Si2H6(g) → MoSi2(s) + 0.15 MoOBr2(g) + SiBr2(g) + 2.1 SiO(g) + 7.7 H2(g)", "route": "One closed route along that cycle's net flows, for one unit of MoSi2. Others run beside it, so its net reaction needn't be the balance.", "net": {"reaction": "MoO2Br2(g) + 5/2 Si2H6(g) → MoSi2(s) + SiBr2(g) + 2 SiO(g) + 15/2 H2(g)", "electronic energy, and free energy at 200, 300 and 400 °C with each gas at 1 bar, in eV": {"rev-vdW-DF2": [0.94, -3.21, -4.0, -4.78], "r²SCAN+rVV10": [1.88, -2.27, -3.06, -3.85], "optB88-vdW": [1.46, -2.7, -3.48, -4.27], "RPBE": [1.76, -2.39, -3.17, -3.96]}, "agreement": "The functionals agree on the sign at 300 °C, where they differ by up to 0.94 eV, or 27% of its mean size.", "by_other_methods": {"about": "Enthalpy at 298 K, partly from measurement. The gases and the solid's free atoms are in each method, in Gaussians, with rev-vdW-DF2's vibrations. The atoms condense by their elements' measured enthalpies of sublimation (CRC Handbook, 2000), and a compound forms from its elements in rev-vdW-DF2. It has no spin–orbit coupling, whose lowering of a heavy atom would put deposition further downhill. No rate or simulation uses it. Against the tabulated enthalpies of 12 reductions of gaseous halides and oxides by H₂, the mean absolute error was 0.46 eV (20% of the mean size) in ωB97M-V, 0.55 (23%) in ωB97M(2) and 0.35 (15%) in CCSD(T). So ωB97M-V missed our pass mark (0.5 eV and 15%). On the 26 reactions by which the slabs' methods were checked, the mean absolute error was 0.72 eV (21% of the mean size) in ωB97M-V, 0.85 (25%) in ωB97M(2) and 0.32 (9.4%) in CCSD(T). On the 3 that burn ligands, the mean absolute error was 1.68 eV (2.7% of the mean size) in ωB97M-V, 1.68 (2.7%) in ωB97M(2) and 0.32 (2.1%) in CCSD(T) (on the 1 that gave a value). No scored case had Rh or Ir.", "enthalpy_at_25_°C_eV": {"CCSD(T)": -0.39, "ωB97M-V": -0.85, "ωB97M(2)": 0.11}}}, "doses": [{"dose": "MoO2Br2", "sum": "MoO2Br2(g) + 3 Si* → MoSi2(s) + SiBr2(g) + 2 O*", "steps": [{"step": "MoO2Br2(g) → MoO2Br2*", "rev-vdW-DF2": [-3.04, 0.0, 3.7, 3.6, 3.6], "r²SCAN+rVV10": [-3.33, 0.0, 3.7, 3.6, 3.6], "optB88-vdW": [-3.1, 0.0, 3.7, 3.6, 3.6], "RPBE": [-1.43, 0.0, 3.7, 3.6, 3.6]}, {"step": "MoO2Br2* → MoO2Br* + Br*", "rev-vdW-DF2": [-1.07, 0.11, 11.5, 11.7, 11.8], "r²SCAN+rVV10": [-1.29, 0.0, 13.0, 13.1, 13.1], "optB88-vdW": [-1.01, 0.15, 11.1, 11.3, 11.5], "RPBE": [-1.37, 0.11, 11.5, 11.7, 11.8], "bonds_at_the_saddle": "Mo–Br 3.33 Å", "log10_prefactor": 12.6}, {"step": "MoO2Br* → MoO2* + Br*", "rev-vdW-DF2": [-0.18, 0.18, 10.4, 10.7, 11.0], "r²SCAN+rVV10": [-0.31, 0.23, 9.8, 10.3, 10.6], "optB88-vdW": [-0.18, 0.2, 10.2, 10.6, 10.9], "RPBE": [-0.35, 0.19, 10.3, 10.7, 10.9], "bonds_at_the_saddle": "Mo–Br 2.94 Å", "log10_prefactor": 12.3}, {"step": "MoO2* → MoO* + O*", "rev-vdW-DF2": [0.28, 1.18, 0.2, 2.4, 3.9], "r²SCAN+rVV10": [0.42, 1.35, -1.7, 0.8, 2.6], "optB88-vdW": [0.26, 1.17, 0.2, 2.4, 3.9], "RPBE": [0.41, 1.38, -2.0, 0.6, 2.4], "bonds_at_the_saddle": "Mo–O 2.21 Å", "log10_prefactor": 12.7}, {"step": "MoO* → Mo(s) + O*, as at a kink, with no saddle by assumption", "reaction_energy_eV": {"rev-vdW-DF2": -0.27, "r²SCAN+rVV10": -0.16, "optB88-vdW": -0.31, "RPBE": 0.09}}, {"step": "1/2 Mo(s) + Si* → 1/2 MoSi2(s)", "times": "2", "reaction_energy_eV": {"rev-vdW-DF2": -0.72, "r²SCAN+rVV10": -0.85, "optB88-vdW": -0.66, "RPBE": -0.72}}, {"step": "Br* + Si* → SiBr*", "rev-vdW-DF2": [0.58, 0.79, 3.5, 5.0, 6.0], "r²SCAN+rVV10": [0.55, 0.84, 3.0, 4.6, 5.7], "optB88-vdW": [0.6, 0.75, 4.0, 5.4, 6.4], "RPBE": [0.61, 0.86, 2.8, 4.4, 5.5], "bonds_at_the_saddle": "Si–Br 2.42 Å", "log10_prefactor": 11.9}, {"step": "SiBr* + Br* → SiBr2*", "rev-vdW-DF2": [0.3, 0.46, 7.1, 8.0, 8.6], "r²SCAN+rVV10": [0.35, 0.57, 5.9, 7.0, 7.7], "optB88-vdW": [0.22, 0.4, 7.7, 8.4, 9.0], "RPBE": [0.43, 0.6, 5.5, 6.7, 7.5], "bonds_at_the_saddle": "Br–Si 2.45 Å", "log10_prefactor": 12.0}, {"step": "SiBr2* → SiBr2(g)", "rev-vdW-DF2": [2.22, 2.22, -5.4, -1.5, 1.2], "r²SCAN+rVV10": [2.57, 2.57, -9.2, -4.7, -1.5], "optB88-vdW": [2.19, 2.19, -5.2, -1.3, 1.4], "RPBE": [1.41, 1.41, 3.1, 5.5, 7.2], "log10_prefactor": 18.0}]}, {"dose": "Si2H6", "sum": "5/2 Si2H6(g) + 2 O* → 2 SiO(g) + 15/2 H2(g) + 3 Si*", "steps": [{"step": "Si2H6(g) → Si2H6*", "times": "5/2", "rev-vdW-DF2": [-0.39, 0.0, 5.0, 5.0, 4.9], "r²SCAN+rVV10": [-0.38, 0.0, 5.0, 5.0, 4.9], "optB88-vdW": [-0.46, 0.0, 5.0, 5.0, 4.9], "RPBE": [0.21, 0.21, 0.2, 0.8, 1.3]}, {"step": "Si2H6* → SiH3SiH2* + H*", "times": "5/2", "rev-vdW-DF2": [-1.16, 0.42, 8.3, 8.9, 9.4], "r²SCAN+rVV10": [-1.33, 0.43, 8.2, 8.8, 9.3], "optB88-vdW": [-1.14, 0.5, 7.4, 8.2, 8.8], "RPBE": [-1.17, 0.47, 7.7, 8.4, 9.0], "bonds_at_the_saddle": "Si–H 1.65 Å", "log10_prefactor": 12.6}, {"step": "SiH3SiH2* → SiH2* + SiH3*", "times": "5/2", "rev-vdW-DF2": [-0.49, 0.59, 6.3, 7.4, 8.2], "r²SCAN+rVV10": [-0.58, 0.6, 6.2, 7.3, 8.1], "optB88-vdW": [-0.42, 0.65, 5.6, 6.8, 7.7], "RPBE": [-0.38, 0.7, 5.2, 6.5, 7.4], "bonds_at_the_saddle": "Si–Si 2.40 Å", "log10_prefactor": 12.6}, {"step": "SiH3* → SiH2* + H*", "times": "5/2", "rev-vdW-DF2": [-0.35, 0.28, 8.9, 9.3, 9.6], "r²SCAN+rVV10": [-0.47, 0.24, 9.2, 9.6, 9.9], "optB88-vdW": [-0.28, 0.4, 7.5, 8.2, 8.7], "RPBE": [-0.2, 0.49, 6.6, 7.4, 8.0], "bonds_at_the_saddle": "Si–H 1.99 Å", "log10_prefactor": 11.7}, {"step": "SiH2* → SiH* + H*", "times": "5", "rev-vdW-DF2": [-0.22, 0.57, 6.9, 7.9, 8.6], "r²SCAN+rVV10": [-0.29, 0.65, 6.1, 7.3, 8.1], "optB88-vdW": [-0.13, 0.63, 6.4, 7.4, 8.2], "RPBE": [-0.25, 0.64, 6.2, 7.3, 8.1], "bonds_at_the_saddle": "Si–H 2.00 Å", "log10_prefactor": 13.0}, {"step": "SiH* → Si* + H*", "times": "5", "rev-vdW-DF2": [-0.4, 0.44, 8.8, 9.6, 10.1], "r²SCAN+rVV10": [-0.34, 0.53, 7.9, 8.8, 9.5], "optB88-vdW": [-0.42, 0.46, 8.6, 9.4, 10.0], "RPBE": [-0.44, 0.44, 8.8, 9.6, 10.1], "bonds_at_the_saddle": "Si–H 1.57 Å", "log10_prefactor": 13.4}, {"step": "Si* + O* → SiO*", "times": "2", "rev-vdW-DF2": [-0.06, 0.78, 4.6, 6.1, 7.1], "r²SCAN+rVV10": [-0.08, 0.9, 3.3, 4.9, 6.1], "optB88-vdW": [-0.05, 0.71, 5.3, 6.6, 7.6], "RPBE": [-0.17, 0.78, 4.5, 6.0, 7.0], "bonds_at_the_saddle": "O–Si 2.95 Å", "log10_prefactor": 12.9}, {"step": "SiO* → SiO(g)", "times": "2", "rev-vdW-DF2": [2.44, 2.44, -9.0, -4.6, -1.5], "r²SCAN+rVV10": [2.8, 2.8, -12.8, -7.7, -4.2], "optB88-vdW": [2.32, 2.32, -7.7, -3.5, -0.6], "RPBE": [1.97, 1.97, -4.0, -0.4, 2.0], "log10_prefactor": 16.9}, {"step": "2 H* → H2*", "times": "15/2", "rev-vdW-DF2": [0.98, 1.68, -3.9, -0.9, 1.2], "r²SCAN+rVV10": [1.19, 1.86, -5.8, -2.5, -0.1], "optB88-vdW": [1.0, 1.76, -4.7, -1.6, 0.6], "RPBE": [0.97, 1.75, -4.6, -1.5, 0.7], "bonds_at_the_saddle": "H–H 0.95 Å", "log10_prefactor": 13.8}, {"step": "H2* → H2(g)", "times": "15/2", "rev-vdW-DF2": [0.06, 0.06, 11.5, 11.4, 11.4], "r²SCAN+rVV10": [0.06, 0.06, 11.5, 11.5, 11.4], "optB88-vdW": [0.08, 0.08, 11.3, 11.3, 11.2], "RPBE": [-0.02, 0.0, 12.3, 12.1, 12.0], "log10_prefactor": 12.0}]}]}, "competing_reactions": {"fastest_steps_of_each_reactant_and_ligand": {"MoO2Br2*": [{"step": "MoO2Br2* → MoO2Br* + Br*", "values": "as above"}, {"step": "MoO2Br2* → MoOBr2* + O*", "rev-vdW-DF2": [-0.57, 0.28, 9.8, 10.3, 10.7], "r²SCAN+rVV10": [-0.82, 0.01, 12.6, 12.6, 12.6], "optB88-vdW": [-0.5, 0.36, 8.9, 9.6, 10.0], "RPBE": [-0.47, 0.4, 8.6, 9.3, 9.8], "bonds_at_the_saddle": "Mo–O 2.54 Å", "log10_prefactor": 12.8}, {"step": "MoO2Br2* + Si* → MoO2Br* + SiBr*", "rev-vdW-DF2": [-0.5, 0.98, 1.6, 3.4, 4.7], "r²SCAN+rVV10": [-0.74, 0.87, 2.8, 4.4, 5.5], "optB88-vdW": [-0.41, 0.9, 2.4, 4.1, 5.3], "RPBE": [-0.76, 1.0, 1.3, 3.2, 4.5], "bonds_at_the_saddle": "Mo–Br 2.97 Å, Br–Si 2.42 Å", "log10_prefactor": 12.0}, {"step": "MoO2Br2* → MoO2Br2(g)", "rev-vdW-DF2": [3.04, 3.04, -13.5, -8.0, -4.2], "r²SCAN+rVV10": [3.33, 3.33, -16.6, -10.6, -6.4], "optB88-vdW": [3.1, 3.1, -14.1, -8.5, -4.6], "RPBE": [1.43, 1.43, 3.7, 6.2, 7.9], "log10_prefactor": 18.8}], "Si2H6*": [{"step": "Si2H6* → Si2H6(g)", "rev-vdW-DF2": [0.39, 0.39, 11.4, 12.0, 12.3], "r²SCAN+rVV10": [0.38, 0.38, 11.6, 12.1, 12.4], "optB88-vdW": [0.46, 0.46, 10.7, 11.3, 11.8], "RPBE": [-0.21, 0.0, 13.0, 13.1, 13.1], "log10_prefactor": 15.4}, {"step": "Si2H6* → SiH3SiH2* + H*", "values": "as above"}, {"step": "Si2H6* → 2 SiH3*", "note": "Its top is the highest of several saddles.", "rev-vdW-DF2": [-1.29, 0.57, 6.0, 7.0, 7.7], "r²SCAN+rVV10": [-1.45, 0.52, 6.5, 7.4, 8.1], "optB88-vdW": [-1.28, 0.67, 5.0, 6.2, 7.0], "RPBE": [-1.35, 0.73, 4.2, 5.6, 6.5], "bonds_at_the_saddle": "Si–Si 2.58 Å", "log10_prefactor": 12.0}]}, "the_precursor_alone": {"about": "One dose and purge of the precursor on the clean face at 400 °C, in rev-vdW-DF2's simulation.", "gases_given_off_less_taken_up_per_nm2": {"MoO2Br2(g)": -8.3, "SiBr2(g)": 5.2, "MoOBr3(g)": 2.0, "MoBr4(g)": 0.045, "SiBr4(g)": 0.02, "MoOBr2(g)": 0.007}, "left_on_each_nm2": {"O*": 15, "SiO*": 0.11}, "one_of_its_routes": "1/15 MoSi2(s) + MoO2Br2(g) → 2/15 Mo3Si(s) + 2/3 MoOBr3(g) + 4/3 O*", "steps": [{"step": "MoO2Br2(g) → MoO2Br2*", "values": "as above"}, {"step": "MoO2Br2* → MoOBr2* + O*", "values": "as above"}, {"step": "MoOBr2* → MoBr2* + O*", "rev-vdW-DF2": [-0.62, 0.28, 9.8, 10.3, 10.7], "r²SCAN+rVV10": [-0.61, 0.36, 9.0, 9.7, 10.1], "optB88-vdW": [-0.62, 0.3, 9.7, 10.2, 10.6], "RPBE": [-0.74, 0.27, 10.0, 10.4, 10.8], "bonds_at_the_saddle": "Mo–O 2.25 Å", "log10_prefactor": 12.8}, {"step": "MoBr2* → MoBr* + Br*", "times": "1/3", "rev-vdW-DF2": [-0.04, 0.53, 7.0, 8.0, 8.7], "r²SCAN+rVV10": [0.02, 0.64, 5.8, 7.0, 7.8], "optB88-vdW": [-0.09, 0.51, 7.2, 8.2, 8.8], "RPBE": [-0.21, 0.52, 7.1, 8.0, 8.7], "bonds_at_the_saddle": "Mo–Br 3.16 Å", "log10_prefactor": 12.6}, {"step": "MoBr* → Mo* + Br*", "times": "1/3", "rev-vdW-DF2": [0.69, 0.91, 2.7, 4.4, 5.6], "r²SCAN+rVV10": [0.7, 1.0, 1.8, 3.6, 4.9], "optB88-vdW": [0.69, 0.92, 2.7, 4.4, 5.6], "RPBE": [0.68, 0.97, 2.1, 3.9, 5.2], "bonds_at_the_saddle": "Mo–Br 3.28 Å", "log10_prefactor": 12.4}, {"step": "MoBr2* + Br* → MoBr3*", "times": "2/3", "rev-vdW-DF2": [0.36, 0.44, 7.4, 8.2, 8.8], "r²SCAN+rVV10": [0.48, 0.56, 6.2, 7.2, 8.0], "optB88-vdW": [0.38, 0.45, 7.3, 8.2, 8.8], "RPBE": [0.57, 0.63, 5.4, 6.6, 7.4], "bonds_at_the_saddle": "Mo–Br 2.92 Å", "log10_prefactor": 12.1}, {"step": "MoBr3* + O* → MoOBr3*", "times": "2/3", "note": "In DFT further bonds parted beyond its top.", "rev-vdW-DF2": [0.79, 0.94, 2.5, 4.2, 5.4], "r²SCAN+rVV10": [0.75, 0.91, 2.8, 4.5, 5.7], "optB88-vdW": [0.77, 0.9, 2.8, 4.5, 5.7], "RPBE": [0.91, 0.99, 1.9, 3.7, 5.0], "bonds_at_the_saddle": "Mo–O 2.96 Å", "log10_prefactor": 12.5}, {"step": "MoOBr3* → MoOBr3(g)", "times": "2/3", "rev-vdW-DF2": [3.69, 3.69, -19.2, -12.6, -7.9], "r²SCAN+rVV10": [4.02, 4.02, -22.7, -15.5, -10.4], "optB88-vdW": [3.63, 3.63, -18.6, -12.0, -7.5], "RPBE": [1.96, 1.96, -0.8, 2.6, 5.0], "log10_prefactor": 19.9}, {"step": "Mo* → Mo(s)", "times": "1/3", "reaction_energy_eV": {"rev-vdW-DF2": -0.7, "r²SCAN+rVV10": -0.64, "optB88-vdW": -0.71, "RPBE": -0.48}}, {"step": "3/4 Mo5Si3(s) → 5/4 Mo3Si(s) + Si*", "times": "0.1067", "reaction_energy_eV": {"rev-vdW-DF2": 0.75, "r²SCAN+rVV10": 0.87, "optB88-vdW": 0.73, "RPBE": 0.77}}, {"step": "1/2 Mo(s) + Si* → 1/2 MoSi2(s)", "times": "2/3", "values": "as above"}, {"step": "5/7 MoSi2(s) → 1/7 Mo5Si3(s) + Si*", "times": "0.56", "reaction_energy_eV": {"rev-vdW-DF2": 0.59, "r²SCAN+rVV10": 0.69, "optB88-vdW": 0.53, "RPBE": 0.58}}]}, "by_thermodynamics": {"about": "Each reactant's most favourable overall reaction by itself or with the film, whatever its rate, among the calculated solids and this network's gases, by rev-vdW-DF2's free energy at 300 °C.", "MoO2Br2": {"reaction": "3/2 MoSi2(s) + MoO2Br2(g) → 1/2 Mo5Si3(s) + SiO2(s) + 1/2 SiBr4(g)", "electronic energy, and free energy at 200, 300 and 400 °C with each gas at 1 bar, in eV": {"rev-vdW-DF2": [-4.03, -3.36, -3.23, -3.11], "r²SCAN+rVV10": [-4.63, -3.96, -3.84, -3.71], "optB88-vdW": [-4.32, -3.65, -3.52, -3.4], "RPBE": [-2.99, -2.32, -2.19, -2.07]}, "agreement": "The functionals agree on the sign at 300 °C, where they differ by up to 1.65 eV, or 52% of its mean size."}, "Si2H6": {"reaction": "Si2H6(g) → 2 Si(s) + 3 H2(g)", "electronic energy, and free energy at 200, 300 and 400 °C with each gas at 1 bar, in eV": {"rev-vdW-DF2": [-0.58, -1.56, -1.74, -1.92], "r²SCAN+rVV10": [-0.48, -1.46, -1.64, -1.82], "optB88-vdW": [-0.52, -1.49, -1.67, -1.86], "RPBE": [-0.12, -1.1, -1.28, -1.46]}, "agreement": "The functionals agree on the sign at 300 °C, where they differ by up to 0.46 eV, or 29% of its mean size."}}, "decomposition_in_the_gas": {"method": "Single points in Gaussian bases in our DFT code, on PBE0-D3(BJ) structures, for the single steps that a search with the learned potential OrbMol-v2 found likeliest. Saddles have transition-state theory's rates, and bonds that break without one a ceiling, from rejoining at every collision. The rates are for 10 Pa of the vapour in 100 Pa of N2, and are forward ones alone, so less is lost where the products rejoin. Surfaces, chains and routes of several steps aren't counted, and can be far faster. Against 5 measured rates of silanes' and aluminium alkyls' eliminations at high pressure, the rates were off by a mean factor of 18.1 in ωB97M-V, 19.8 in PBE0-D3(BJ) and 86.0 in r²SCAN-D4. As free-energy barriers, in ωB97M-V, 8 differences between them of over 0.2 eV (0.68 on average) were 29% off, and 100% had the right sign. So ωB97M-V missed our pass mark (tenfold, with differences under 50% off and 85% right in sign). No transition metal's rate was checked, nor the slowing at low pressure. These rates aren't in the simulation.", "MoO2Br2": {"fastest_at_400_°C": "MoO2Br2 → MoO2Br + Br", "log10 of a ceiling on the calculated channels' forward rate per second at 200, 300 and 400 °C": {"ωB97M-V": [-20.3, -14.4, -10.3], "PBE0-D3(BJ)": [-22.4, -16.1, -11.7], "r²SCAN-D4": [-24.1, -17.5, -12.9], "ωB97M(2)": [-22.9, -16.5, -12.0], "CCSD(T)": [-22.0, -15.8, -11.5]}}, "Si2H6": {"fastest_at_400_°C": "Si2H6 → SiH4 + SiH2", "doubts": ["Some of these results are doubtful; see the notes after them."], "log10 of the calculated channels' forward rate per second at 200, 300 and 400 °C": {"ωB97M-V": [-7.6, -3.8, -1.2], "PBE0-D3(BJ)": [-9.8, -5.4, -2.5], "r²SCAN-D4": [-9.9, -5.5, -2.6], "ωB97M(2)": [-8.0, -4.1, -1.5], "CCSD(T)": [-8.0, -4.1, -1.5]}, "notes_on_the_results": {"doubts": ["This molecule is one of the check's. At 327 °C and high pressure, ωB97M-V's rate for single molecules is 25 times too fast."]}}}}, "simulated_growth": {"about": "Simulated every 25 °C. Growth is the metal's atoms a nm² in the last cycle, and counts from 0.15. It's unlimited, as in chemical vapour deposition, if it's over 30 or if a dose of the precursor by itself still deposits over a quarter as much after 200 to 1,900 s of it, on the shared steps, which lack any traps or routes that this cycle's add. That deposit may then still be changing, by tenfold or more. What one reactant deposits otherwise is named at about that share, and etching is a net loss of the metal. Such rates assume an endless supply of gas. Self-limited growth needn't be saturated, since the cycle may clear the residues that stop a reactant by itself. A window is where growth is self-limited, the metal's share of the deposit is within 9 at.% of the film's, the precursor doesn't go on depositing with its residues, and no foreign solid is named. One is named only if it's favoured at the end of every dose (in unlimited growth, of the precursor's), among the elements and the incomplete set of compounds, nearly all binary, that were calculated. The face also has to hold over one atom a nm² of each of its foreign elements, even if only in whole ligands, so a solid may be favoured within a window too. Of several, the one that gains most for each of its atoms is named, though another may be more stable. Wherever growth passed those tests as self-limited, up to five cycles were also run with the precursor's dose 100 times as long, and likewise with that of any co-reactant with Al or Zn. The precursor's part of a deposit is its metal, and that co-reactant's is all the rest. Unless that part was then under 4.5 atoms a nm², or under 7.5 times the usual growth, whole runs followed with the dose 10 and 100 times as long, and one that swings gives its mean. A rise from one length to the next is steep if each usual dose's length adds over 0.15 atoms a nm², and over a quarter of the usual growth. Growth doesn't count as self-limited where that part passes 45 atoms a nm² (80 for the precursor on a metal, with a co-reactant of Si or B, or with one of Al or Zn where the precursor alone deposits under 0.15) with or after a steep rise, even if it then levels off. Where the hundredfold dose gave under 45, but over 13.5 and over 22.5 times the usual growth, a dose 1,000 times as long was run too, which counts only if its own rise is steep. All those runs start from the clean face, which a longer dose can poison sooner, so a rise can be missed. The amounts are given up to 400 °C, and not for the further runs. All four functionals put every checked deposition from a halide, a carbonyl or RuO4 too far uphill, by about half of its enthalpy's mean size, so a lack of growth, or etching, may be false even where they agree.", "doubt": "SiO leaves as fast as its vapour pressure in the model allows at 550 to 650 °C in rev-vdW-DF2; 550 to 650 °C in optB88-vdW; 425 to 475 °C in RPBE. That rate is an upper bound, and the pressure can be several powers of ten off, so any etching, onset or end of growth there is unsure. Near or below the simulated amounts of O*, DFT's layers rebuild the face or react, so their saturation is unsure, and a real face may go on reacting.", "rev-vdW-DF2": {"outcomes": {"50 to 550 °C": "no growth of MoSi2, with solid SiO2 favoured", "575 to 625 °C": "self-limited growth, with solid SiO2 favoured", "650 °C": "self-limited growth, with solid SiO2 favoured; a dose converts or removes nearly all of the main solid within reach, so the amounts may depend on that assumed depth"}, "°C": [100, 150, 200, 250, 300, 350, 400], "Mo in a cycle": [0, 0, 0, 0, 0, 0, 0], "Si in a cycle": [0, 0, 0, 0, 0, 0, 0], "Mo from the precursor alone": [0, 0, 0, 0, 0, 0, 0], "still_changing_in_the_last_cycle": "100 °C", "at_400_°C_where_the_cycles_give_no_growth": {"left_on_each_nm2": {"O*": 15, "SiO*": 5.4, "Si*": 1.0}, "most_limiting_step": "The face is still slowly filling with O, of which the doses remove less than they bring."}}, "r²SCAN+rVV10": {"outcomes": {"50 to 650 °C": "no growth of MoSi2, with solid SiO2 favoured"}, "°C": [100, 150, 200, 250, 300, 350, 400], "Mo in a cycle": [0, 0, 0, 0, 0, 0, 0], "Si in a cycle": [0, 0, 0, 0, 0, 0, 0], "Mo from the precursor alone": [0, 0, 0, 0, 0, 0, 0], "still_changing_in_the_last_cycle": "250 °C", "earlier_cycles_that_did_grow_where_the_last_doesn't,_if_ten_or_more": {"75 °C": 12}, "at_400_°C_where_the_cycles_give_no_growth": {"left_on_each_nm2": {"O*": 15, "SiO*": 5.6, "Si*": 0.38}}}, "optB88-vdW": {"outcomes": {"50 to 575 °C": "no growth of MoSi2, with solid SiO2 favoured", "600 to 650 °C": "self-limited growth, with solid SiO2 favoured"}, "°C": [100, 150, 200, 250, 300, 350, 400], "Mo in a cycle": [0, 0, 0.017, 0, 0, 0, 0], "Si in a cycle": [0.025, 0, 0.034, 0, 0, 0, 0], "Mo from the precursor alone": [0, 0, 0, 0, 0, 0, 0], "still_changing_in_the_last_cycle": "50, 125 and 200 °C", "at_400_°C_where_the_cycles_give_no_growth": {"left_on_each_nm2": {"O*": 15, "SiO*": 5.4, "Si*": 0.92}}}, "RPBE": {"outcomes": {"50 to 425 °C": "no growth of MoSi2, with solid SiO2 favoured", "450 to 500 °C": "self-limited growth, off the film's composition, with solid SiO2 favoured", "525 to 600 °C": "no growth of MoSi2, with solid SiO2 favoured", "625 to 650 °C": "no growth of MoSi2; a dose converts or removes nearly all of the main solid within reach, so the amounts may depend on that assumed depth"}, "°C": [100, 150, 200, 250, 300, 350, 400], "Mo in a cycle": [0.011, 0, 0, 0, 0, 0, 0.03], "Si in a cycle": [-0.0068, 0, 0, 0.0057, 0.025, 0.093, 0.06], "Mo from the precursor alone": [0.009, 0, 0.0051, 0, 0, 0, -0.0065], "still_changing_in_the_last_cycle": "300 and 375 to 400 °C", "earlier_cycles_that_did_grow_where_the_last_doesn't,_if_ten_or_more": {"150 °C": 15}, "at_400_°C_where_the_cycles_give_no_growth": {"left_on_each_nm2": {"O*": 13, "SiO*": 1.5, "H*": 0.14}, "most_limiting_step": "SiO* → SiO(g), in the dose and purge of Si2H6. Its barrier on the bare face is 1.97 eV. Made ten times faster both ways, it raises the growth a few cycles later from 0.028 to 0.17, the most of 1 tried that pile up no residue. Over the last 20 of 200 more cycles the mean growth is 0.062 with that haste, and 0.021 without. The gas's vapour pressure may be what limits it."}}, "rev-vdW-DF2, if every adsorbate crowds every other": {"50 to 600 °C": "no growth of MoSi2, with solid SiO2 favoured", "625 to 650 °C": "self-limited growth, with solid SiO2 favoured"}, "rev-vdW-DF2, if a metal atom can join or leave the film with one halogen, as at a kink": {"50 to 550 °C": "no growth of MoSi2, with solid SiO2 favoured", "575 to 625 °C": "self-limited growth, with solid SiO2 favoured", "650 °C": "self-limited growth, with solid SiO2 favoured; a dose converts or removes nearly all of the main solid within reach, so the amounts may depend on that assumed depth"}}, "one_simulated_cycle": {"about": "Cycle 11 of rev-vdW-DF2's simulation at 575 °C, on each nm². Only the largest amounts are given.", "doses": [{"dose": "MoO2Br2", "gases_given_off_less_taken_up": {"MoO2Br2(g)": -0.26, "SiBr2(g)": 0.22, "SiO(g)": 0.15, "MoOBr2(g)": 0.033, "MoO2Br(g)": 0.006}, "left_after_its_purge": {"O*": 15, "SiO*": 5.5}, "change_in_solids": {"MoSi2(s)": 0.17}}, {"dose": "Si2H6", "gases_given_off_less_taken_up": {"H2(g)": 1.7, "Si2H6(g)": -0.57, "SiO(g)": 0.32}, "left_after_its_purge": {"O*": 14, "SiO*": 5.3, "Si*": 0.96}, "change_in_solids": {"MoSi2(s)": 0.054}}]}, "simulated_window_up_to_400_°C": {"rev-vdW-DF2": "none", "r²SCAN+rVV10": "none", "optB88-vdW": "none", "RPBE": "none", "agreement": "No functional has one.", "rev-vdW-DF2, if every adsorbate crowds every other": "none", "rev-vdW-DF2, if a metal atom can join or leave the film with one halogen, as at a kink": "none"}}